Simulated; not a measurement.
{"formula": "C10H17NO5S", "space_group": "C2", "property": "refractive index and optical absorption", "method": {"name": "r²SCAN+rVV10 by independent particles, moved to HSE06's gap, without excitons, local fields, phonons or spin–orbit coupling", "program": "dft", "known_error": "In our tests on three crystals of molecules or rare-gas atoms the refractive index was 6 to 9% too high, partly because their relaxed cells are denser than the measured ones."}, "notes": ["Local fields, which are strong in a molecule or a molecular ion, would lower the index most along its bonds, and can halve the birefringence, though they hardly changed a carbonate's.", "The onsets rest on HSE06's gap, which is too narrow in such crystals, and leave out excitons, which lower a real edge and so take back much of that error, or reverse it. In our two tests, that gap lay 0.3 and 0.4 eV above the measured edge of absorption.", "Coordinates of k are in the reciprocal axes of the conventional cell.", "The remaining notes are on the crystal's structure and ground state.", "In a crystal of molecules, the gap in r²SCAN+rVV10 was typically 35 to 45% narrower than by G₀W₀ in our tests."], "structure": {"cell": {"a": 30.282, "b": 6.952, "c": 5.485, "beta": 93.91}, "sites": [["C", "4c", 0.039, 0, 0.2641], ["C", "4c", 0.1179, 0.8834, 0.267], ["C", "4c", 0.1313, 0.0707, 0.1412], ["C", "4c", 0.1432, 0.7069, 0.1929], ["C", "4c", 0.1806, 0.1026, 0.1826], ["C", "4c", 0.1981, 0.1891, 0.3972], ["C", "4c", 0.2093, 0.0347, 0.0142], ["C", "4c", 0.2279, 0.6289, 0.7206], ["C", "4c", 0.2437, 0.2024, 0.4448], ["C", "4c", 0.2452, 0.5464, 0.9373], ["H", "4c", -0.0027, 0.3987, 0.7286], ["H", "4c", 0.0055, 0.9418, 0.2494], ["H", "4c", 0.0417, 0.1212, 0.141], ["H", "4c", 0.0475, 0.0433, 0.4521], ["H", "4c", 0.0612, 0.7179, 0.2747], ["H", "4c", 0.0669, 0.8224, 0.0108], ["H", "4c", 0.1136, 0.1808, 0.8228], ["H", "4c", 0.1141, 0.1912, 0.2234], ["H", "4c", 0.1208, 0.9039, 0.4653], ["H", "4c", 0.1309, 0.5779, 0.2792], ["H", "4c", 0.14, 0.6866, -0.0047], ["H", "4c", 0.1781, 0.7225, 0.2495], ["H", "4c", 0.1761, 0.2462, 0.528], ["H", "4c", 0.1957, 0.9702, 0.8459], ["H", "4c", 0.1923, 0.6351, 0.6809], ["H", "4c", 0.2235, 0.4878, 0.0679], ["H", "4c", 0.2434, 0.7705, 0.3877], ["O", "4c", 0.0285, 0.3555, 0.7749], ["O", "4c", 0.0506, 0.471, 0.3791], ["O", "4c", 0.0531, 0.6889, 0.7206], ["O", "4c", 0.1048, 0.4185, 0.7203], ["O", "4c", 0.1166, 0.0514, 0.8912], ["N", "4c", 0.0698, 0.8466, 0.1971], ["S", "4c", 0.0613, 0.492, 0.6455]], "relaxed_in": "r²SCAN+rVV10", "starting_structure": "a measured one from the Crystallography Open Database"}, "values": {"refractive_index_at_long_wavelengths": 1.66, "electronic_permittivity": 2.75, "refractive_index_at_589_nm": 1.68, "refractive_index_at_589_nm_by_polarisation": {"along b": 1.61, "at 7° from c": 1.69, "nearly perpendicular to the bc plane": 1.75}, "birefringence_at_long_wavelengths": 0.127, "birefringence_at_589_nm": 0.143, "abbe_number": 36, "onset_of_direct_absorption_at_1_per_μm_eV": 5.21, "onset_above_band_gap_eV": 0.0, "onset_of_direct_absorption_at_10_per_μm_eV": 5.37, "direct_absorption_at_589_nm_per_μm": 0, "efficiency_of_an_ideal_solar_cell_0.5_μm_thick_by_direct_absorption_percent": 0.0}, "ground_state": {"method": "r²SCAN+rVV10", "program": "dft", "energy_above_hull_meV_per_atom": 143, "magnetic_order": "none"}, "notes_on_the_results": {"notes": ["Every transition is moved up by 0.76 eV, which makes the least direct gap 5.21 eV, as in HSE06. That is also its band gap.", "The transition across r²SCAN+rVV10's least direct gap, at a point near k = (0.68, 0, 0.43), is weak: its Kane energy 2|p|²/m is 0.67 eV, as a mean over polarisations. The first transition at that point whose mean Kane energy is 1 eV or more lies 0.10 eV higher.", "Some polarisation reaches 1 per μm at 5.21 eV, and at 5.46 eV all of them do, a spread of 0.25 eV. The first polarisation lies at 18° from c and the last nearly perpendicular to the bc plane, 79° apart.", "Up to 12 eV, the mean ε₂, smoothed by 0.1 eV, has a peak of 4.3 at 5.9 eV.", "The remaining notes are on the crystal's structure and ground state.", "Its volume ends 5% smaller than in the measured structure from which it began. The calculation leaves out thermal and zero-point expansion."]}, "run_times": {"this_property": ["HSE06 single point with band energies (68 atoms, 12 k-points, bands at 6 k-points): 1.9 min on 16 vCPUs (Intel Xeon).", "r²SCAN+rVV10 single point with independent-particle optics (68 atoms, 35 k-points, 248 bands, k·p interpolation between the k-points): 79 s on 16 vCPUs (Intel Xeon).", "r²SCAN+rVV10 single point with independent-particle optics (68 atoms, 35 k-points, 1 k-point for the optics, 98 empty bands): 64 s on 16 vCPUs (Intel Xeon).", "Together these used 69 vCPU-minutes."]}}